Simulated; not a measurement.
{"formula": "Co7Ni", "space_group": "Fm-3m", "property": "surface energy and work function", "of": {"face": "(1 1 0)", "terminations": ["Co3Ni, with 4 Co at 1.24 Å beneath it as cut", "4 Co, with Co3Ni at 1.24 Å beneath it as cut"]}, "method": {"name": "r²SCAN on a slab", "program": "dft", "known_error": "In our r²SCAN tests on four faces of Fe and Ni, work functions were 0.25 to 1.0 eV too low, and Fe's mean surface energy matched measurement; other magnets' are untested."}, "notes": ["The slab was started in the crystal's magnetic order, and no other was tried at the face.", "The surface stress is rough: in our test on one face of a metal, it went from 0.8 to 1.9 N/m with the mesh and the thickness.", "The moments are sizes, for each element's outermost atoms, however deep those lie. Each is within a sphere whose radius is about 0.4 of its atom's shortest bond, so a change in that bond at the face changes the value by that alone.", "The cut breaks 51.8 Co–Co (2.48 Å) and 17.3 Co–Ni (2.48 Å) bonds per nm², for the two new faces together.", "The slab's two sides differ, so its energy and stress are their means, and any pair of numbers is in the order of the terminations.", "The slab is bare and stoichiometric. A learned potential (PET-OMat) chose its cut and starting positions, from which r²SCAN relaxed it, with its middle held. A reconstruction may have been missed, and no other thickness was tried.", "The remaining notes are on the crystal's structure and ground state.", "r²SCAN puts the magnetic metals Cr, Fe and Co too low in energy beside many of their compounds, so one that has been made can seem unstable, most of all where that element is among its competing phases.", "r²SCAN can give a metal moments that are too large, or that the real one lacks, and can choose the wrong order."], "values": {"mean_surface_energy_J_per_m2": 2.66, "work_function_eV": [4.43, 4.45], "mean_tensile_surface_stress_averaged_over_directions_N_per_m": 1.3, "outer_atoms_move_out_from_slab_middle_A": [{"Co": -0.16, "Ni": -0.1}, {"Co": -0.15}], "moment_within_spheres_of_topmost_atoms_μB": [{"Co": 2.08, "Ni": 0.85}, {"Co": 2.06, "Ni": 0.76}], "their_moment_within_spheres_in_the_crystal_μB": [{"Co": 1.96, "Ni": 0.74}, {"Co": 1.99, "Ni": 0.74}]}, "structure": {"cell": {"a": 7.009}, "sites": [["Co", "4a", 0, 0, 0], ["Co", "24d", 0, 0.25, 0.25], ["Ni", "4b", 0.5, 0.5, 0.5]], "relaxed_in": "r²SCAN", "starting_structure": "a calculated one from the Alexandria database", "slab": {"atoms": 40, "thickness_A": 12.4, "surface_cell": {"a": 4.96, "b": 7.01, "gamma": 90.0}}}, "ground_state": {"method": "r²SCAN", "program": "dft", "energy_above_hull_meV_per_atom": 17, "magnetic_order": "ferromagnetic"}, "notes_on_the_results": {"notes": ["Another cut of this face gives 2.72 J/m²."]}, "run_times": {"this_property": ["The learned potential PET-OMat, first guess at the structure, which DFT may not use (8 atoms): 8 s on 4 vCPUs (Intel Xeon).", "The learned potential PET-OMat, screening and relaxations of candidate slabs, 3 runs (at most 96 atoms): from 23 s (1 face) to 40 s (7 faces) on 16 vCPUs (Intel Xeon), summing to 94 s.", "r²SCAN relaxation in a fixed cell, 4 runs (spin-polarised, cell with vacuum): from 49 s (24 atoms, 64 k-points, 4 steps) to 3.9 min (40 atoms, 48 k-points, 5 steps) on 16 vCPUs (Intel Xeon), summing to 9.8 min.", "r²SCAN single point, 4 runs (spin-polarised, cell with vacuum): from 64 s (24 atoms, 121 k-points) to 3.2 min (40 atoms, 88 k-points) on 16 vCPUs, summing to 7.3 min.", "r²SCAN single point, 3 runs (8 atoms, spin-polarised): from 2.9 min (2,299 k-points) to 6.2 min (2,376 k-points) on 4 vCPUs (Intel Xeon), summing to 12 min.", "Together these used 5.8 vCPU-hours.", "These runs were for 4 cuts of its faces together."]}}